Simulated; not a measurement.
{"formula": "Ba2Pd4AuSn3", "space_group": "P-4m2", "property": "electric field gradients and quadrupole couplings", "method": {"name": "r²SCAN", "program": "our DFT code", "known_error": "These runs use's own PAW data, which differ from the ground state's."}, "notes": ["The gradients are for atoms at rest. Vzz is the tensor's principal value of largest size. A coupling is the size of eQVzz/h, for the isotope's tabulated quadrupole moment Q (Stone, IAEA, INDC(NDS)-0833, 2021). A site's number counts its element's sites in the structure's order.", "Spin–orbit coupling is left out, which can move the gradients at and beside Au and Sn. In our tests it moved some heavy elements' by next to nothing, and Bi's in Bi₂Se₃ by over half."], "caution": "Some of these results are doubtful; see the notes after them.", "structure": {"cell": {"a": 4.769, "c": 10.609}, "sites": [["Ba", "2g", 0, 0.5, 0.2545], ["Pd", "1a", 0, 0, 0], ["Pd", "1b", 0.5, 0.5, 0], ["Pd", "2g", 0, 0.5, 0.6317], ["Au", "1c", 0.5, 0.5, 0.5], ["Sn", "1d", 0, 0, 0.5], ["Sn", "2g", 0, 0.5, 0.885]], "relaxed_in": "r²SCAN", "starting_structure": "a calculated one from the Alexandria database"}, "values": {"sites": {"Ba": {"Vzz_1e21_V_per_m2": 1.53, "asymmetry": 0.54, "isotope": "137Ba", "quadrupole_coupling_size_MHz": 8.73, "highest_NQR_line_MHz": 4.57}, "Pd1": {"Vzz_1e21_V_per_m2": 5.54, "asymmetry": 0.0, "isotope": "105Pd", "quadrupole_coupling_size_MHz": 88.4, "highest_NQR_line_MHz": 26.5}, "Pd2": {"Vzz_1e21_V_per_m2": 6.11, "asymmetry": 0.0, "isotope": "105Pd", "quadrupole_coupling_size_MHz": 97.4, "highest_NQR_line_MHz": 29.2}, "Pd3": {"Vzz_1e21_V_per_m2": -2.12, "asymmetry": 0.67, "isotope": "105Pd", "quadrupole_coupling_size_MHz": 33.8, "highest_NQR_line_MHz": 9.45}, "Au": {"Vzz_1e21_V_per_m2": 13.2, "asymmetry": 0.0, "Vzz_axis": "along c", "isotope": "197Au", "quadrupole_coupling_size_MHz": 174, "highest_NQR_line_MHz": 87.0}, "Sn1": {"Vzz_1e21_V_per_m2": -14.1, "asymmetry": 0.0}, "Sn2": {"Vzz_1e21_V_per_m2": -3.33, "asymmetry": 0.42}}}, "ground_state": {"method": "r²SCAN", "program": "our DFT code", "energy_above_hull_meV_per_atom": 37, "magnetic_order": "none"}, "notes_on_the_results": {"notes": ["By Löwdin's projections in our DFT code, Au's d orbitals hold 9.73 electrons, and dxy + dx²−y² − (dxz + dyz)/2 − dz² is −0.02, with z along the axis of Vzz. These counts move charge from anions to cations, so they compare only between sites with like neighbours, and to about 0.03 electron. A positive imbalance makes Vzz more positive, but uneven p orbitals, which aren't counted, often outweigh it.", "The gradient at Pd1, Pd2 and Pd3 is what is left of large parts that cancel. In our repeats of gradients over 0.3 × 10²¹ V/m² that passed our other checks, our DFT code's and VASP's sizes differed by over a quarter at 3 of 36 sites of Pd.", "The gradient at Au is less sure than the known error says. Those of linear gold(I) were 11 to 38% too small, and those of square-planar gold(III) up to 1.9 mm/s off, most of all where the measured one is near zero.", "At Ba, Pd1, Pd2, Pd3, Sn1 and Sn2, a coarser mesh of k-points may change the gradient by up to a quarter, or by 0.04 × 10²¹ V/m² where it is small."]}, "run_times": {"this_property": ["Our DFT code, r²SCAN single point with electric field gradients (10 atoms, 1,620 k-points): 93 s on 4 vCPUs (Intel Xeon).", "Our DFT code, r²SCAN single point with electric field gradients on a coarser k-mesh as a check (10 atoms, 768 k-points): 92 s on 4 vCPUs (Intel Xeon).", "Our DFT code, r²SCAN single point (10 atoms, 384 k-points): 56 s on 4 vCPUs (AMD EPYC).", "Together these used 16 vCPU-minutes."]}}